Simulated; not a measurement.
{"formula": "VFeAs2", "space_group": "Pmc2_1", "property": "relaxed structure and formation energy", "method": {"name": "r²SCAN", "program": "dft", "known_error": "On magnetic metals in our tests, it missed measured formation enthalpies by 0.08 eV per atom and volumes by 2% on average. Its competing phases and elements may have used any of our builds. Put on one zero, their energies agreed within 0.13 meV per atom in nine of ten, but about one magnetic run in fifty ended in another state."}, "notes": ["A learned potential took the relaxation's first steps, and DFT finished it. No distortion of lower symmetry was looked for, except any that an order of spins or orbitals brings, so the crystal may be unstable against one.", "The hull is built from a list of measured and predicted phases of these elements, in the same method. Most of those were relaxed by a learned potential and then loosely by DFT, which in a few left the potential's cell as it was.", "In our tests the cohesive energies of 22 transition metals missed by 0.4 eV per atom on average, and a compound carries its elements' errors in proportion.", "The states at the Fermi level are averaged over about 0.1 eV.", "A label such as As1 counts that element's sites, in the structure's order.", "The formation energy is relative to bcc V, ferromagnetic bcc Fe and black As (not its usual form).", "Our list of phases has no other structure of this formula, so none was compared.", "r²SCAN puts the magnetic metals Cr, Fe and Co too low in energy beside many of their compounds, so one that has been made can seem unstable, most of all where that element is among its competing phases. In our tests, the formation energies of CoSb, Co₂P, Zr₂Co, HfCo₂, FeGe, FeSi and Cr₃Si lay about 0.1 to 0.2 eV per atom above measured ones, but those of Pt's alloys with Cr or Fe (CrPt₃, FePt, FePt₃ and Fe₃Pt) lay about as far below.", "r²SCAN can give a metal moments that are too large, or that the real one lacks, and can choose the wrong order."], "structure": {"cell": {"a": 3.41, "b": 6.166, "c": 5.899}, "sites": [["V", "2a", 0, 0.039, 0], ["Fe", "2b", 0.5, 0.4557, 0.0056], ["As", "2a", 0, 0.3349, 0.2879], ["As", "2b", 0.5, 0.1741, 0.7217]], "relaxed_in": "r²SCAN", "before_relaxation": {"source": "a calculated one from the Materials Project", "space_group": "Pmc2_1", "cell": {"a": 3.35, "b": 6.192, "c": 5.598}, "sites": [["V", "2a", 0, 0.0495, 0], ["Fe", "2b", 0.5, 0.4375, 0.0102], ["As", "2a", 0, 0.3362, 0.3066], ["As", "2b", 0.5, 0.1874, 0.6964]]}}, "values": {"formation_energy_eV_per_atom": -0.344, "energy_above_hull_meV_per_atom": 37, "cohesive_energy_eV_per_atom": 4.11, "band_gap_eV": 0.0, "states_at_fermi_level_per_eV_per_atom": 0.4, "unenhanced_sommerfeld_coefficient_mJ_per_K2_per_mol_of_atoms": 0.93, "density_g_per_cm3": 6.87, "volume_Å3_per_atom": 15.5, "magnetic_order": "antiferromagnetic", "kind_of_order_is_decided_in_this_method": true, "net_moment_μB_per_formula_unit": 0.0, "dimensions_of_bonding": 3, "is_polar": true, "nearest_neighbours_Å": {"Fe–As": 2.41, "V–As": 2.49}, "neighbours": {"V": "6 As at 2.49 to 2.62 Å, 2 V at 2.99 Å and 2 Fe at 3.08 Å [VAs₆ octahedron, angles 78 to 102°]", "Fe": "6 As at 2.41 to 2.61 Å, 2 Fe at 3.00 Å and 2 V at 3.08 Å [FeAs₆ octahedron, angles 78 to 104°]", "As1": "2 V at 2.49 and 2.62 Å and 4 Fe (2 at 2.49 and 2 at 2.50 Å)", "As2": "2 Fe at 2.41 and 2.61 Å and 4 V (2 at 2.51 and 2 at 2.52 Å)"}, "lowest_mixture_of_other_formulas": [{"formula": "FeAs", "space_group": "Pnma", "share_of_atoms": 0.5, "formation_energy_eV_per_atom": -0.105, "structure_is_from": "the Materials Project"}, {"formula": "VAs", "space_group": "Cmcm", "share_of_atoms": 0.5, "formation_energy_eV_per_atom": -0.658, "structure_is_from": "the Materials Project"}], "energy_above_that_mixture_meV_per_atom": 37}, "notes_on_the_results": {"notes": ["Through its 6 As, V shares faces with 2 V, edges with 2 V and 4 Fe, and corners with 4 V (V–As–V 129°) and 8 Fe. Through its 6 As, Fe shares faces with 2 Fe, edges with 4 V and 2 Fe, and corners with 8 V and 4 Fe (Fe–As–Fe 131°)."]}, "run_times": {"relaxation_and_ground_state": ["r²SCAN single point, 26 runs (8 atoms): from 13 s (90 k-points, spin-polarised) to 82 s (720 k-points, spin-polarised) on 4 vCPUs (Intel Xeon), summing to 16 min.", "r²SCAN single point, 22 runs (spin-polarised): from 12 s (16 atoms, 160 k-points, light settings) to 57 s (32 atoms, 108 k-points, light settings) on 16 vCPUs (Intel Xeon), summing to 9.5 min.", "r²SCAN relaxation (8 atoms, 320 k-points, spin-polarised, 7 steps): 1.8 min on 4 vCPUs (Intel Xeon 6975P-C).", "r²SCAN relaxation, 6 runs (spin-polarised): from 32 s (8 atoms, 320 k-points, 4 steps) to 1.9 min (16 atoms, 160 k-points, 9 steps) on 16 vCPUs (Intel Xeon), summing to 6.2 min.", "r²SCAN single point with band energies (16 atoms, 360 k-points, bands at 187 k-points, spin-polarised): 1.7 min on 16 vCPUs (Intel Xeon).", "Together these used 5.8 vCPU-hours."]}}